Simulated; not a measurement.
{"formula": "Er3CuSnS7", "space_group": "P6_3", "property": "point defect", "of": {"defect": "Er on Cu's site"}, "method": {"name": "HSE06 supercell at one k-point, with the atoms held where r²SCAN left them after a search in PBEsol, and corrected for its size, with the 4f electrons of Er held in the core, as many as Er³⁺ has", "program": "VASP 6.6.1, with our DFT code for the band gap and the permittivities, and pydefect 0.10.1 for the correction", "known_error": "This sort of defect wasn't checked systematically, but donors' levels deeper than 0.1 eV were 0.3 eV from measured ones on average, and anion vacancies' 0.5 eV; any level at which the 4f shell of Er gains or loses an electron is missing, and so is any charge that needs one."}, "notes": ["Charges from +2 to 0 were calculated, in a supercell of 48 atoms whose images lie 9.6 Å apart. There, at one mean-value k-point, away from Γ, VASP relaxed ten defect structures with PBEsol, and then, with r²SCAN, the best at each charge that the defect held. A relaxation stops, often at its first step in the second functional, once it is predicted to gain under 4 meV more in the first or 8 meV in the second, and that gain is counted. One that runs out of steps may have up to 50 meV left. The size correction (after Kumagai and Oba) uses a static permittivity of 14.8 to 16.1 by axis.", "Only the nearest neighbours are listed, so longer bonds may be left out.", "The remaining notes are on the crystal's structure and ground state.", "Er is calculated as trivalent, with its 4f electrons held in the core, so their moment and levels are left out. Its PAW file is pslibrary's, regenerated with an added f projector that was set by agreement with VASP.", "r²SCAN puts Cu's and Ag's filled d levels too high, so such a compound's gap is typically 0.6 to 1.1 eV too narrow, and can close.", "The ground state's values with spin–orbit coupling are our DFT code's without it, plus the changes that VASP finds in r²SCAN, since our DFT code can't add it with our PAW files that hold 4f electrons in the core."], "caution": "Some of these results are doubtful; see the notes after them.", "values": {"host_band_gap_eV": 2.48, "stable_charges": null, "transition_levels": [{"charges": "+2/0", "above_valence_band_eV": null, "below_conduction_band_eV": null}]}, "structure": {"cell": {"a": 9.634, "c": 6.234}, "sites": [["Er", "6c", 0.1553, 0.3604, 0], ["Cu", "2a", 0, 0, 0.1217], ["Sn", "2b", "1/3", "2/3", 0.4358], ["S", "2b", "1/3", "2/3", 0.8182], ["S", "6c", 0.0817, 0.5592, 0.2521], ["S", "6c", 0.1191, 0.2628, 0.5859]], "relaxed_in": "r²SCAN", "starting_structure": "a calculated one from the Materials Project"}, "ground_state": {"method": "r²SCAN", "program": "our DFT code", "energy_above_hull_meV_per_atom": 31, "magnetic_order_without_4f_moments": "none"}, "notes_on_the_results": {"notes": ["VASP then ran HSE06 on four of the defect's structures and on the perfect cell, with the atoms held. Those are the states that were stable in r²SCAN or might become so, and the hybrid hasn't tested any other charge. The valence-band top is the perfect cell's highest level, moved by r²SCAN's step from its k-point to the true top, and the gap of 2.5 eV is HSE06's by our DFT code. These values leave out spin–orbit coupling, which narrows the ground state's gap by 0.02 eV. The 4f electrons of Er are held in the core, so any band edge, level or trapping that they would bring is left out.", "As the Fermi level rises through the gap, the defect's charge seems to go from +2 to 0. (+2/0) isn't settled: at a charge of +1, the study in r²SCAN, with self-interaction taken out, traps its electron, and the hybrid binds it less than that study does, and by under 0.6 eV if at all, on a structure from that study. Whatever that state's energy, the charges +2 and 0 cross 1.93 eV above the valence-band top and 0.55 eV below the conduction-band bottom. The charge of 0 may not be stable at all, since the state at a charge of +1 may lie lower. No negative state was found to be stable in the gap.", "Counting from the valence-band top, the study from r²SCAN's energies, in the same gap, has (+2/+1) at 1.75 eV; (+1/0) unsettled at 2.05 eV. That study's energy at a charge of +1 isn't plain r²SCAN's, whose self-interaction tends to spread a carrier. The trapped electron's energy is taken from its orbital, as calculated in the same structure without that carrier. Not all of that study's levels are settled.", "At a charge of +2, it has 6 S at 2.56 to 2.76 Å and 1 Cu at 2.83 Å, where Cu had 3 S at 2.21 Å, and lies 1.1 Å off the site, and one Cu atom has moved 0.8 Å away from the defect's site. At a charge of 0, it has 6 S at 2.56 to 2.74 Å and 1 Cu at 2.84 Å, where Cu had 3 S at 2.21 Å, and lies 1.2 Å off the site, and one Cu atom has moved 0.9 Å away from the defect's site.", "With self-interaction taken out, the study in r²SCAN traps an electron 0.73 eV from the conduction-band bottom, at a charge of +1. Methods can differ by half an eV or more on such a carrier, even on one structure.", "No run was made at a negative charge, since the search stops where PBEsol shows no level of the defect's own for more electrons, so such a state isn't ruled out.", "These further numbers aren't settled. A state at a charge of +1 isn't counted, since a carrier is bound less than in r²SCAN with its self-interaction taken out. If it is counted, then by HSE06's own states, at +2, +1 and 0, the metastable (+2/+1) lies 0.41 eV below the conduction-band bottom.", "HSE06 often makes so wide a gap too narrow, by a few tenths of an eV or, in the widest, by over 2 eV, so levels may lie further from one edge or both than is given, and one just inside the true gap may be missed."]}, "run_times": {"this_property": ["Our DFT code, r²SCAN single point (24 atoms, 36 k-points): 29 s on 4 vCPUs (Intel Xeon).", "Our DFT code, HSE06 single point with band energies (24 atoms, 36 k-points, bands at 2 k-points): 4.6 min on 16 vCPUs (AMD EPYC).", "Our DFT code, r²SCAN single point with band energies (24 atoms, 45 k-points, bands at 4 k-points): 57 s on 4 vCPUs (Intel Xeon).", "Our DFT code, r²SCAN DFPT Γ-point phonons, permittivity and Born charges with their ground state (24 atoms, 45 k-points, 288-point k-mesh for the field's response in a reduced basis): 19 min on 16 vCPUs (AMD EPYC).", "pydefect, finite-size charge corrections, 14 runs: 2 to 3 s each on 4 vCPUs (AMD EPYC), summing to 33 s.", "Its runs, timed or not, include those on the perfect crystal, and the semilocal search for the defect's structures."]}}